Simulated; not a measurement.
{"material": "A free film of anatase (I4₁/amd) TiO2 with (001) faces, 6 layers of cations thick, in a 2×2 cell, at its crystal's own lattice, with 3 × (HCl taken up) on each face of the cell", "series": ["A free film of anatase (I4₁/amd) TiO2 with (001) faces, 6 layers of cations thick, in a 2×2 cell, at its crystal's own lattice, with both faces ended alike. What changes is the ending."], "method": "Plane-wave PAW DFT in VASP 6.6.1, with static nuclei and a 600 eV cutoff, on a neutral periodic film of Ti24O48Cl6H6 with 14 Å of vacuum and a dipole correction. It was cut from the crystal's r²SCAN+rVV10 structure (indexed on a cell of 3.775, 3.775 and 9.530 Å at 90.0°, 90.0° and 90.0°), with a face of 7.549 × 7.549 Å at 90.0°. Energies are on a 1×2 k-mesh that is shifted off Γ. Levels are on a 2×2 one with Γ, which can miss a band's edge, and so are HSE06's energies, as differences from r²SCAN+rVV10's. One-shot HSE06 is HSE06's energy and levels on r²SCAN+rVV10's orbitals, without self-consistency. There is no vibrational energy, substrate or electrode. The learned potential PET-MAD, with an electrostatic term of ours, relaxed 841 arrangements of a face on 1 cut of the crystal, with the inside held, and then 48 whole films. It also relaxed 2 starts made from the forms that like films take at another thickness or strain, in a smaller cell or in a like compound. With steps from PET-MAD, r²SCAN+rVV10 relaxed 6 structures, and this is the lowest that keeps the phase. The others ended +0.00, +0.04, +0.04, +0.04 and +0.08 eV from it. No larger cell was searched, and no other phase unless this film or a like one fell into it. Its cations were cut only as they can be in the face's smallest cell. Every atom was free, with no symmetry. The other functionals' values are single points on that structure and on its crystal's. By our own marks, a film keeps its phase if at most a twentieth of its middle layers' bonds break, as few are new, and as vectors they lie within 0.35 Å of the crystal's on average. A bond that moves by over 1.2 Å counts as broken.", "known_errors": ["We have no measured energy for this sort of ending.", "The crystals' ionisation energies in HSE06, one-shot or self-consistent, against 9 from photoemission on oxides and GaN: 7% off on average (our mark is 10%), and 3 are too large in size; the changes between them are 71% off (mark 50%), and 24 of 27 go the right way. This missed our marks.", "A search with twice the effort, from another seed, found a lower form, by over 0.02 J/m², in 3 of 34 films with an ending or moved ions that keep their phase. The largest gain was 0.09 J/m², or 8% of their mean surface energy.", "The records give the forms so found, but a film with no such start may have missed as much.", "With hydrogen on the faces, the levels depend on which of several nearly tied arrangements is lowest. In 33 of our first 94 watered films with several forms, those within 0.1 eV of each other differed by over 0.5 eV in the vacuum's step, and by up to 1.9 eV, or 30% of an ionisation energy.", "In PBEsol, Quantum ESPRESSO's energies for each area differ from VASP's by 1.1% on average, in 82 of our bare films.", "On average over the 83 of our bare TiO2 films that had both, one-shot HSE06 differs from self-consistent HSE06 by 1.2% in the energy for each area, -0.04 eV (-0.4%) in the ionisation energy and +0.40 eV (+10.1%) in the gap.", "All these functionals put the anatase, brookite and α-PbO₂-type crystals under rutile, but calorimetry has the first two 27 and 7 meV per cation over it (Ranade et al., 2002), so comparisons of TiO2's phases are biased against rutile."], "thickness_at_the_crystal's_density_nm": 1.43, "r²SCAN+rVV10_phase": "Of the 72 bonds that its middle has as cut, it has broken 0, and it has made 0 new. As vectors they lie 0.05 Å from the crystal's. The coordination there is 6.0. So it keeps its phase.", "energies": {"about": "The film's energy over that of its crystal and the gases, for the area of its two faces, so it's their mean. The cell takes up 6 HCl, as free molecules at 0 K.", "surface_energy_J_per_m2": {"r²SCAN+rVV10": 0.104, "r²SCAN": 0.063, "PBEsol": 0.007, "LDA": -0.065, "one-shot HSE06": 0.07}, "the_compound's_usual_phase": "rutile (P4₂/mnm)", "the_film's_energy_over_that_phase's_crystal_and_the_gases_meV_per_cation": {"r²SCAN+rVV10": 26.6, "r²SCAN": -23.9, "PBEsol": -61.3, "LDA": -55.0, "one-shot HSE06": -69.9}, "its_own_crystal's_part_of_that_meV_per_cation": {"r²SCAN+rVV10": -4.3, "r²SCAN": -42.5, "PBEsol": -63.4, "LDA": -35.8, "one-shot HSE06": -90.5}, "coverage": "5.26 × (HCl taken up) per nm²", "energy_of_the_change_from_the_bare_film_eV": {"for": "each (HCl taken up)", "r²SCAN+rVV10": -1.488, "r²SCAN": -1.322, "PBEsol": -1.295, "LDA": -1.651, "one-shot HSE06": -1.204, "methods_agree_on_the_sign": "yes"}}, "r²SCAN+rVV10_stress": {"about": "The film's stress beyond its crystal's, as the mean of its two faces. It's positive where a face would shrink, and x is along the cell's first axis.", "surface_stress_N_per_m": {"xx": 0.13, "yy": -0.82, "xy": 0.06}}, "levels_eV": {"the_top's_vacuum_over_the_bottom's": {"r²SCAN+rVV10": -0.04, "r²SCAN": -0.04, "PBEsol": -0.03, "LDA": -0.03}, "about_the_edges": "Against the vacuum beside each face. The film's own edges are its last filled and first empty levels, wherever in the film they lie. The crystal's edges are those of the bulk, placed by the mean potential at the middle layers' cations, so they leave out surface states and confinement.", "the_film's_own_edges": {"r²SCAN+rVV10": {"top": {"ionisation_energy": 7.77, "electron_affinity": 5.84}, "bottom": {"ionisation_energy": 7.81, "electron_affinity": 5.87}, "gap": 1.94}, "one-shot HSE06": {"top": {"ionisation_energy": 8.43, "electron_affinity": 5.02}, "bottom": {"ionisation_energy": 8.47, "electron_affinity": 5.05}, "gap": 3.41}}, "the_crystal's_edges": {"r²SCAN+rVV10": {"top": {"ionisation_energy": 8.43, "electron_affinity": 5.88}, "bottom": {"ionisation_energy": 8.46, "electron_affinity": 5.92}, "gap": 2.55}, "one-shot HSE06": {"top": {"ionisation_energy": 9.12, "electron_affinity": 5.06}, "bottom": {"ionisation_energy": 9.15, "electron_affinity": 5.1}, "gap": 4.06}}, "change_in_the_crystal's_ionisation_energy_from_the_bare_film_as_the_faces'_mean": {"r²SCAN+rVV10": 1.22, "one-shot HSE06": 1.23, "methods_agree_on_the_sign": "yes"}}, "r²SCAN+rVV10_structure": {"about": "Coordinations are Hoppe's effective ones, with their weighted bond lengths. An anion's charge is Bader's, with its hydrogens'. A face's anions are those down to 1.2 Å under its outer layer of cations.", "space_group_within_0.05_A": "P1", "its_cut_leaves_two_like_faces": true, "the_crystal": {"coordination": 6.0, "bond_A": 1.945, "bader_charge_e": 2.36, "anions": ["16 O on 3 cations at 1.95 Å, -1.18 e"]}, "layers_of_cations_from_the_top": {"coordination": [5.2, 5.9, 6.0, 6.0, 5.9, 5.2], "bond_A": [1.968, 1.945, 1.945, 1.945, 1.943, 1.974], "bader_charge_e": [2.3, 2.36, 2.36, 2.36, 2.36, 2.3]}, "spacings_between_them_A": [2.361, 2.379, 2.383, 2.382, 2.368], "their_changes_from_the_crystal's_percent": [-0.9, -0.1, 0.0, 0.0, -0.6], "each_face's_anions_and_any_foreign_ones_inside": {"top": ["2 Cl on 1 cation at 2.36 Å, -0.62 e", "1 Cl on 2 cations at 2.46 Å, -0.62 e", "2 O on 2 cations at 1.78 Å, -1.03 e", "4 O on 3 cations at 1.95 Å, -1.18 e", "1 OH on 2 cations at 2.05 Å, -0.63 e", "1 OH2 on 1 cation at 2.13 Å, +0.03 e"], "bottom": ["2 Cl on 1 cation at 2.36 Å, -0.62 e", "1 Cl on 2 cations at 2.46 Å, -0.61 e", "2 O on 2 cations at 1.79 Å, -1.04 e", "4 O on 3 cations at 1.96 Å, -1.18 e", "1 OH on 2 cations at 2.05 Å, -0.62 e", "1 OH2 on 1 cation at 2.14 Å, +0.03 e"]}, "cell_A": [[7.549, 0.0, 0.0], [0.0, 7.549, 0.0], [0.0, 0.0, 30.8]], "fractional_positions": {"Cl": "0.3160 0.0765 0.7732; 0.7374 0.5365 0.7711; 0.2422 0.7133 0.7365; 0.9967 0.2891 0.2645; 0.5033 0.5411 0.2300; 0.0566 0.9301 0.2268", "H": "0.5854 0.9968 0.7694; 0.7123 0.8315 0.7682; 0.7620 0.2514 0.7426; 0.5122 0.2526 0.2577; 0.4847 0.8319 0.2328; 0.3368 0.9742 0.2317", "O": "0.7041 0.9571 0.7602; 0.7562 0.2437 0.7112; 0.2428 0.2585 0.6965; 0.7545 0.7498 0.6939; 0.0086 0.9920 0.6835; 0.4961 0.9947 0.6818; 0.5000 0.5026 0.6791; 0.9980 0.5032 0.6787; 0.7521 0.0204 0.6313; 0.2512 0.9853 0.6313; 0.7488 0.4800 0.6282; 0.2498 0.5180 0.6264; 0.0143 0.2494 0.6038; 0.4865 0.2492 0.6035; 0.9854 0.7516 0.6034; 0.5156 0.7518 0.6034; 0.0050 0.0000 0.5531; 0.4975 0.0001 0.5526; 0.9964 0.5005 0.5515; 0.5044 0.5006 0.5514; 0.7508 0.2452 0.5269; 0.2506 0.7494 0.5264; 0.2507 0.2516 0.5261; 0.7510 0.7557 0.5255; 0.0006 0.2505 0.4753; 0.5009 0.2458 0.4750; 0.5007 0.7549 0.4748; 0.0010 0.7499 0.4746; 0.7471 0.5003 0.4498; 0.2541 0.5007 0.4495; 0.2479 0.0004 0.4485; 0.7541 0.0000 0.4480; 0.7559 0.2490 0.3984; 0.2460 0.2492 0.3979; 0.2556 0.7521 0.3971; 0.7464 0.7513 0.3967; 0.0007 0.4982 0.3747; 0.4999 0.4880 0.3732; 0.5019 0.0152 0.3698; 0.0011 0.0009 0.3696; 0.7490 0.4850 0.3226; 0.2513 0.4969 0.3218; 0.2456 0.0068 0.3187; 0.7588 0.0145 0.3174; 0.5117 0.7516 0.3076; 0.9869 0.7415 0.3020; 0.4997 0.2460 0.2890; 0.4612 0.9563 0.2403", "Ti": "0.2557 0.0251 0.6989; 0.7486 0.5157 0.6949; 0.7548 0.9916 0.6926; 0.2487 0.4882 0.6861; 0.0072 0.9999 0.6179; 0.4967 0.0004 0.6177; 0.9908 0.5008 0.6153; 0.5071 0.5010 0.6150; 0.0017 0.2485 0.5396; 0.4997 0.2480 0.5393; 0.9998 0.7516 0.5391; 0.5017 0.7525 0.5390; 0.7513 0.2485 0.4624; 0.2503 0.2489 0.4620; 0.2509 0.7524 0.4618; 0.7508 0.7520 0.4614; 0.7426 0.4980 0.3859; 0.2577 0.4996 0.3859; 0.2466 0.0023 0.3833; 0.7571 0.0025 0.3832; 0.9994 0.5149 0.3146; 0.5048 0.9949 0.3082; 0.5013 0.5159 0.3063; 0.0044 0.9762 0.3016"}}, "run_times": ["a crystal's r²SCAN+rVV10 relaxation in VASP, with steps from PET-MAD, 2 runs (6 atoms): 218 to 370 s each on 8 vCPUs (AMD EPYC, Intel Xeon).", "a search of the faces with the learned potential PET-MAD, 5 runs (18 to 84 atoms): 114 to 1,228 s each on 16 vCPUs (AMD EPYC, Intel Xeon).", "a film's r²SCAN+rVV10 relaxation in VASP, with steps from PET-MAD (18 atoms): 314 s on 8 vCPUs (AMD EPYC).", "a film's r²SCAN+rVV10 relaxation in VASP, with steps from PET-MAD, 6 runs (84 atoms): 1,173 to 1,805 s each on 32 vCPUs (AMD EPYC).", "relaxations with the learned potential PET-MAD, 2 runs (84 atoms): 33 to 35 s each on 8 vCPUs (AMD EPYC, Intel Xeon).", "a film's single points in VASP, in r²SCAN+rVV10, r²SCAN, PBEsol and the LDA, with Bader's charges by critic2 (84 atoms): 2,438 s on 32 vCPUs (Intel Xeon).", "a film's one-shot HSE06 single point in VASP, after one in r²SCAN+rVV10 (84 atoms): 2,764 s on 32 vCPUs (AMD EPYC).", "a crystal's single points in VASP, in r²SCAN+rVV10, r²SCAN, PBEsol and the LDA, with Bader's charges by critic2, 4 runs (6 to 24 atoms): 78 to 479 s each on 8 vCPUs (AMD EPYC).", "a crystal's one-shot HSE06 single point in VASP, after one in r²SCAN+rVV10 (24 atoms): 343 s on 16 vCPUs (AMD EPYC).", "a crystal's one-shot HSE06 single point in VASP, after one in r²SCAN+rVV10, 3 runs (6 atoms): 133 to 351 s each on 8 vCPUs (AMD EPYC).", "a film's single points in VASP, in r²SCAN+rVV10, r²SCAN, PBEsol and the LDA, with Bader's charges by critic2 (18 atoms): 399 s on 8 vCPUs (AMD EPYC).", "a film's one-shot HSE06 single point in VASP, after one in r²SCAN+rVV10 (18 atoms): 326 s on 16 vCPUs (AMD EPYC).", "a film's HSE06 single point in VASP, after one in r²SCAN+rVV10 (18 atoms): 4,119 s on 32 vCPUs (AMD EPYC).", "a crystal's HSE06 single point in VASP, after one in r²SCAN+rVV10 (6 atoms): 1,873 s on 16 vCPUs (AMD EPYC).", "a molecule's r²SCAN+rVV10 relaxation in VASP, and its single points in the other functionals (2 atoms): 239 s on 16 vCPUs (AMD EPYC)."]}